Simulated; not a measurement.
{"formula": "VPt8", "space_group": "I4/mmm", "property": "plasma frequency and Fermi velocity", "method": {"name": "r²SCAN", "program": "The DFT code and BoltzTraP2 26.3.1", "known_error": "In our tests on 28 metals, its plasma frequencies missed the measured ones by 13% in the median and were mostly too high, most of all in the magnets Fe and FeSn, at 1.7 and 2.6 times the measured."}, "notes": ["BoltzTraP2 interpolated the bands from 2418 irreducible k-points. The sums over the Fermi surface are at 300 K, without spin–orbit coupling. The plasma frequency is Drude's, unscreened. All electrons are taken to have one mean free path λ, which isn't calculated. Correlations that make electrons heavier are left out."], "values": {"plasma_frequency_eV": 5.34, "rms_fermi_velocity_1e5_m_per_s": 4.02, "resistivity_times_mean_free_path_1e-16_ohm_m2": 7.88, "lowest_plasma_frequency_eV": 5.25, "highest_plasma_frequency_eV": 5.53, "resistivity_times_mean_free_path_along_best_axis_1e-16_ohm_m2": 7.48, "resistivity_times_mean_free_path_along_worst_axis_1e-16_ohm_m2": 8.1}, "structure": {"cell": {"a": 8.335, "c": 3.878}, "sites": [["V", "2a", 0, 0, 0], ["Pt", "8h", 0.3395, 0.3395, 0], ["Pt", "8i", 0.3281, 0, 0]], "relaxed_in": "r²SCAN", "starting_structure": "a calculated one from the Materials Project"}, "ground_state": {"method": "r²SCAN", "program": "dft", "energy_above_hull_meV_per_atom": 0, "magnetic_order": "none"}, "notes_on_the_results": {"notes": ["The plasma frequency is 5.25 eV in the ab plane and 5.53 along c, with a root mean square of 5.34.", "The resistivity times λ is 8.10 × 10⁻¹⁶ Ω m² in the ab plane and 7.48 along c, with a harmonic mean of 7.88."]}, "run_times": {"this_property": ["r²SCAN single point with band energies, 2 runs (9 atoms, 320 k-points): 29 s (bands at 78 k-points) and 35 s (bands at 159 k-points) on 4 vCPUs.", "r²SCAN single point with band energies, 9 runs (9 atoms, 320 k-points): from 14 s (bands at 320 k-points) to 52 s (bands at 806 k-points) on 16 vCPUs, summing to 3.8 min.", "BoltzTraP2, band interpolation and Boltzmann transport, 5 runs (9 atoms, 10 bands): from 8 s (78 irreducible k-points) to 52 s (2,418 irreducible k-points) on 4 vCPUs (AMD EPYC), summing to 91 s.", "Together these used 71 vCPU-minutes."]}}